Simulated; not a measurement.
{"formula": "Y6Fe2Ga", "space_group": "Immm", "property": "orbital make-up of the electronic states", "method": {"name": "r²SCAN, with Löwdin's projections of the states", "program": "our DFT code", "known_error": "In our tests on 61 crystals, our DFT code and VASP agreed within 0.05 eV on a centre and 1 point on a share nine times in ten, but another choice of orbitals often changes a share by 10 to 60% of itself, and typically moves a centre by 0.1 eV, or by 0.3 for an early metal's d and 0.7 for a metal's p."}, "notes": ["Our DFT code projects the states on free atoms' orbitals, made orthogonal by Löwdin's method, and our own script averages over energy, so counts and shares are approximate.", "A shell's centre is the mean energy of the middle 80% of its filled states, over all its element's atoms, and its marks are the means around their 10% and 90% points. Its count includes its share of the bonds, so a formally empty shell has one too.", "Energies are from the Fermi level, and states are counted down to −12 eV, or −17 for Y 4d, Ga 4s and Ga 4p. A shell may have gaps between its marks, so its centre is a mean and needn't be a level. Weight in a distant band can pull a mark far out, and the centre too.", "Densities of states are of both spins, and are converged to about 5%, except beside narrow peaks and in dips. Those at the Fermi level are averaged over about 0.1 eV, so beside a steep edge they take in its tail.", "The rest of the states lies in shells that aren't named, such as most elements' outer s, or in no orbital, as between the atoms. Most metals' empty p shells aren't projected on, so their neighbours' counts and shares take in part of that weight.", "The d shell of Y is wide enough to take in part of the neighbours' states, so its weight in the filled states and at the Fermi level can be too high.", "The remaining notes are on the crystal's structure and ground state.", "r²SCAN puts the magnetic metals Cr, Fe and Co too low in energy beside many of their compounds, so one that has been made can seem unstable, most of all where that element is among its competing phases.", "r²SCAN can give a metal moments that are too large, or that the real one lacks, and can choose the wrong order."], "values": {"filled_shells": {"Y 4d": {"electrons_per_atom": 2.1, "centre_eV": -1.35, "lower_mark_eV": -3.2, "upper_mark_eV": -0.3}, "Fe 3d": {"electrons_per_atom": 6.8, "centre_eV": -2.18, "lower_mark_eV": -3.4, "upper_mark_eV": -0.7}, "Ga 4s": {"electrons_per_atom": 1.2, "centre_eV": -6.1, "lower_mark_eV": -6.6, "upper_mark_eV": -3.9}, "Ga 4p": {"electrons_per_atom": 2.6, "centre_eV": -1.57, "lower_mark_eV": -3.1, "upper_mark_eV": -0.5}}, "states_at_the_fermi_level_per_eV_per_atom": 0.7, "mean_states_per_eV_per_atom_in_ranges_from_the_fermi_level": {"−1.5 to 0 eV": 1.05, "−0.3 to 0 eV": 0.92, "0 to 0.3 eV": 0.62, "0 to 1.5 eV": 1.12}, "shares_at_the_fermi_level_percent": {"Y 4d": 63, "Fe 3d": 17, "Ga 4p": 5, "the rest": 15}, "states_at_the_fermi_level_per_eV_per_atom_of_its_element": {"Y 4d": 0.66, "Fe 3d": 0.54, "Ga 4s": 0.025, "Ga 4p": 0.29}}, "structure": {"cell": {"a": 9.533, "b": 9.635, "c": 9.996}, "sites": [["Y", "8l", 0, 0.2993, 0.2362], ["Y", "8m", 0.2031, 0, 0.1819], ["Y", "8n", 0.2762, 0.3179, 0], ["Fe", "4g", 0, 0.12, 0], ["Fe", "4i", 0, 0, 0.3906], ["Ga", "2b", 0, 0.5, 0.5], ["Ga", "2d", 0.5, 0, 0.5]], "relaxed_in": "r²SCAN", "starting_structure": "a calculated one from the Alexandria database"}, "ground_state": {"method": "r²SCAN", "program": "our DFT code", "energy_above_hull_meV_per_atom": 67, "magnetic_order": "antiferromagnetic"}, "notes_on_the_results": {"notes": ["Within 1.5 eV of the Fermi level the density of states, per eV and atom and averaged over about 0.1 eV, is highest (1.69) at +1.35 eV. Within 1.5 eV of the Fermi level it is lowest (0.60) at +0.15 eV."]}, "run_times": {"this_property": ["Our DFT code, r²SCAN single point with density of states (36 atoms, 4×4×4 k-mesh, 7×7×7 k-mesh for the density of states, spin-polarised): 14 min on 16 vCPUs (AMD EPYC)."]}}